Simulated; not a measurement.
{"formula": "Tb2Ni2In", "space_group": "Cmmm", "property": "surface energy and work function", "of": {"face": "(0 0 1)", "terminations": ["2 Tb, with Ni2In at 1.84 Å beneath it as cut", "Ni2In, with 2 Tb at 1.84 Å beneath it as cut"]}, "method": {"name": "r²SCAN on a slab", "program": "our DFT code", "known_error": "In our r²SCAN tests, work functions were 0.2 eV too low on average and up to 0.7 (37 faces of 16 crystals), and five elements' mean surface energies within 21% of measurement; compounds' are untested."}, "notes": ["The slab has no spin, so any moment that Ni would take up at the face is left out.", "The surface stress is rough: in our test on one face of a metal, it went from 0.8 to 1.9 N/m with the mesh and the thickness.", "The cut breaks 21.8 Tb–Ni (2.82 to 2.95 Å), 14.5 Tb–In (3.31 Å), 7.3 Tb–Tb (3.69 Å) and 3.6 In–In (3.69 Å) bonds per nm², for the two new faces together.", "The slab's two sides differ, so its energy and stress are their means, and any pair of numbers is in the order of the terminations.", "The slab is bare and stoichiometric. A learned potential (PET-OMat) chose its cut and starting positions, from which r²SCAN relaxed it, with its middle held. A reconstruction may have been missed, and no other thickness was tried.", "The remaining notes are on the crystal's structure and ground state.", "Tb is calculated as trivalent, with its 4f electrons held in the core, so their moment and levels are left out. Its PAW file is pslibrary's, regenerated with an added f projector that was set by agreement with VASP."], "values": {"mean_surface_energy_J_per_m2": 1.51, "work_function_eV": [3.13, 4.37], "mean_tensile_surface_stress_averaged_over_directions_N_per_m": 1.1, "outer_atoms_move_out_from_slab_middle_A": [{"Tb": -0.15}, {"Ni": -0.03, "In": -0.06}]}, "structure": {"cell": {"a": 3.866, "b": 14.235, "c": 3.689}, "sites": [["Tb", "4i", 0, 0.1377, 0], ["Ni", "4j", 0, 0.2998, 0.5], ["In", "2c", 0.5, 0, 0.5]], "relaxed_in": "r²SCAN", "starting_structure": "a calculated one from the Materials Project", "slab": {"atoms": 20, "thickness_A": 14.8, "surface_cell": {"a": 3.87, "b": 7.38, "gamma": 74.8}}}, "ground_state": {"method": "r²SCAN", "program": "our DFT code", "energy_above_hull_meV_per_atom": 0, "magnetic_order_without_4f_moments": "none"}, "notes_on_the_results": {"notes": ["Another cut of this face gives 1.54 J/m²."]}, "run_times": {"this_property": ["The learned potential PET-OMat, first guess at the structure, which DFT may not use (5 atoms): 11 s on 4 vCPUs (AMD EPYC).", "The learned potential PET-OMat, screening and relaxations of candidate slabs, 3 runs (at most 112 atoms): from 29 s (1 face) to 2.5 min (12 faces) on 16 vCPUs, summing to 3.6 min.", "Our DFT code, r²SCAN relaxation in a fixed cell, 2 runs (cell with vacuum): 1.9 min (20 atoms, 50 k-points, 4 steps) and 2.7 min (10 atoms, 100 k-points, 5 steps) on 4 vCPUs.", "Our DFT code, r²SCAN relaxation in a fixed cell, 4 runs (cell with vacuum, 5 steps): from 44 s (20 atoms, 50 k-points) to 70 s (40 atoms, 30 k-points) on 16 vCPUs, summing to 3.6 min.", "Our DFT code, r²SCAN single point, 5 runs: from 51 s (5 atoms, 2,100 k-points) to 4.5 min (10 atoms, 210 k-points, cell with vacuum) on 4 vCPUs, summing to 10 min.", "Our DFT code, r²SCAN single point (10 atoms, 1,050 k-points): 4 s on one H100 GPU.", "Our DFT code, r²SCAN single point, 6 runs: from 17 s (10 atoms, 1,008 k-points) to 2.1 min (40 atoms, 60 k-points, cell with vacuum) on 16 vCPUs, summing to 6.7 min.", "Together these used 4.7 vCPU-hours and 4 s of an H100.", "These runs were for 6 cuts of its faces together."]}}